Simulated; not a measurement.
{"material": "amorphous Sn₅₁In₄₉ oxide", "family": "amorphous oxide semiconductors", "design": {"base": "In", "second": "Sn", "second_percent": 51, "third": null, "third_percent": 0, "fourth": null, "fourth_percent": 0}, "nominal_atomic_percent": {"In": 17.79, "O": 63.7, "Sn": 18.51}, "method": "One cell of this glass, which learned potentials quenched from the melt and DFT then relaxed. One cell's values scatter about the glass's. Springs kept the hot anions from pairing. So fast a quench leaves more disorder than a real glass has, and the composition may really crystallise or unmix. VASP then calculated the cells in r²SCAN+rVV10 at one k-point, without spin. A cell counts as relaxed if no force is over 0.15 eV/Å. A learned potential proposes how the ions follow a strain or a field, and directions in which it slides are pinned. That can leave one cell's modulus a fifth too high. The moduli are Voigt's averages, an upper bound. Neighbours are counted within 1.32 times the cation's usual distance to its three nearest anions, and their means are over the cations. The mean bond length averages each kind of bond's median. The formation energy is from the elements' crystals and molecules, whose runs had their own cutoff and k-meshes, with no correction. The electrons' responses are plain r²SCAN's. ε∞ is from our DFT code, by perturbation theory on a 3×3×3 mesh, with the cells as VASP had relaxed them. The ions' part of κ is VASP's, with Born charges from a finite field at one k-point. The spectrum is VASP's, of independent electrons on a 3×3×3 mesh, with the empty bands raised by HSE06's shift. Tauc's line is fitted where α is 30,000 to 200,000 per cm, and no gap is given where it ends well below the cells' lowest transitions. The index is at 633 nm, from our DFT code's ε∞, with that spectrum's dispersion.", "check_against_measurements": {"summary": "Against measurements on dense films and bulk glasses of oxides and oxynitrides, this method's mean error, and its root-mean-square error in a change, were: density 1% low and 5% (45 cases); Young's modulus 18% low and 21% (29 cases); index 1% high and 3% (34 cases); dielectric constant κ 3% low and 37% (76 cases); Tauc gap 13% low and 23% (31 cases, and 1 with no value). Over amorphous materials of all sorts, they were 1% high and 2% for 50 bond lengths, and 1% high and 13% for 53 coordination numbers. No formation energy or thermal conductivity was compared. Those cases had ε∞ from VASP's finite field at one k-point, so the index and κ with our DFT code's ε∞ haven't been compared with measurements.", "properties": {"density": {"bar": "met", "least_change_taken_as_resolved": "12%"}, "Young's modulus": {"bar": "missed, with an error in a change of 21% (23% among films), against a bar of 11% and 64% for predicting no change", "least_change_taken_as_resolved": "26%"}, "refractive index": {"bar": "missed, with an error in a change of 4.1% among films, against a bar of 3.5% and 19% for predicting no change", "least_change_taken_as_resolved": "7%"}, "dielectric constant κ": {"bar": "missed, with an error in a change of 37% (45% among films), against a bar of 15% and 90% for predicting no change", "least_change_taken_as_resolved": "57%"}, "mean bond length": {"bar": "missed, with an error in a change of 2.7% among films, against a bar of 2% and 22% for predicting no change", "least_change_taken_as_resolved": "4%"}, "mean coordination number": {"bar": "missed, with an error in a change of 13% (15% among films), against a bar of 10% and 69% for predicting no change", "least_change_taken_as_resolved": "17%"}}}, "atoms_in_the_cell": {"In": 18, "O": 65, "Sn": 19}, "density_g_per_cm3": 6.552, "youngs_modulus_gpa": 112.763, "mean_coordination": 5.811, "mean_bond_length_angstrom": 2.114, "formation_energy_ev_per_atom": -1.762, "static_dielectric_constant": 15.09, "refractive_index": 2.128, "bulk_modulus_gpa": 101.614, "shear_modulus_gpa": 42.874, "electronic_dielectric_constant": 4.282, "hse06_gap_between_levels_at_gamma_ev": 2.213, "failures": [], "structure_from_the_learned_potential": {"cubic_cell_side_angstrom": 11.082, "positions_angstrom": {"In": [[1.222, 0.261, 9.392], [4.147, 6.498, 4.26], [5.035, 5.762, 8.164], [1.446, 2.142, 1.936], [3.394, 3.528, 10.517], [10.451, 8.983, 6.939], [9.941, 2.74, 10.951], [3.15, 9.074, 7.141], [9.289, 1.689, 5.506], [1.692, 5.679, 1.403], [9.172, 4.261, 2.518], [6.639, 2.328, 0.246], [7.15, 7.328, 2.907], [4.336, 3.87, 2.543], [8.209, 3.442, 8.248], [4.525, 7.567, 0.785], [2.082, 5.562, 7.299], [1.621, 9.812, 1.978]], "O": [[7.065, 0.299, 8.083], [8.875, 6.277, 2.356], [4.869, 2.114, 7.143], [8.6, 0.703, 3.53], [8.978, 6.113, 7.803], [10.375, 7.39, 5.513], [10.271, 4.617, 4.279], [2.024, 9.406, 8.987], [6.604, 4.399, 9.084], [5.224, 2.842, 4.123], [8.133, 1.884, 10.011], [8.029, 3.962, 0.653], [7.584, 8.855, 4.448], [0.19, 4.83, 6.637], [5.839, 5.437, 3.452], [10.307, 7.991, 9.027], [7.835, 9.715, 9.85], [4.933, 6.226, 10.199], [5.225, 5.353, 6.087], [9.994, 3.959, 9.329], [1.141, 6.252, 9.061], [4.903, 8.225, 5.513], [7.179, 1.644, 5.623], [5.132, 8.124, 2.895], [2.163, 6.12, 5.083], [1.237, 0.411, 3.248], [3.252, 10.605, 5.449], [0.224, 2.072, 5.12], [2.462, 7.598, 0.497], [0.191, 9.046, 0.562], [3.52, 2.238, 1.344], [4.843, 9.616, 10.962], [2.541, 3.702, 6.149], [8.61, 8.912, 2.049], [5.242, 1.07, 10.263], [9.307, 1.81, 7.583], [3.438, 4.258, 8.541], [8.342, 8.889, 7.103], [3.677, 10.497, 2.378], [1.272, 9.096, 6.001], [10.969, 6.421, 0.203], [10.591, 10.501, 8.26], [6.384, 7.496, 8.013], [2.582, 8.468, 3.541], [8.24, 3.955, 6.192], [7.738, 3.268, 3.608], [2.055, 3.716, 3.228], [5.752, 10.922, 4.59], [4.85, 10.176, 7.739], [10.53, 0.895, 10.308], [1.598, 3.904, 0.379], [3.415, 7.09, 7.623], [10.511, 2.82, 1.803], [2.56, 1.9, 9.423], [6.084, 1.026, 1.761], [10.954, 9.03, 3.258], [5.284, 3.925, 0.508], [2.097, 0.155, 0.406], [0.491, 6.617, 2.764], [10.216, 10.653, 5.391], [8.396, 6.507, 10.289], [1.741, 0.822, 7.166], [7.688, 6.293, 5.154], [6.489, 6.945, 1.003], [3.605, 5.811, 2.203]], "Sn": [[6.706, 5.403, 10.884], [1.231, 0.194, 5.281], [4.305, 9.605, 4.014], [10.162, 7.666, 1.653], [5.765, 0.527, 6.526], [9.168, 9.904, 3.734], [9.508, 5.595, 5.916], [0.998, 3.943, 4.906], [10.257, 5.884, 9.416], [9.008, 0.349, 8.96], [6.688, 1.451, 3.62], [4.147, 0.366, 0.755], [8.188, 7.925, 8.896], [2.999, 2.395, 7.547], [1.136, 8.026, 10.123], [6.862, 7.906, 6.077], [0.984, 7.661, 4.434], [5.916, 10.391, 9.454], [6.552, 4.31, 4.989]]}}, "structure_relaxed_by_dft": {"cubic_cell_side_angstrom": 11.076, "positions_angstrom": {"In": [[1.233, 0.266, 9.379], [4.123, 6.516, 4.247], [5.032, 5.774, 8.169], [1.435, 2.127, 1.929], [3.397, 3.529, 10.512], [10.451, 8.98, 6.93], [9.954, 2.752, 10.939], [3.152, 9.074, 7.132], [9.302, 1.693, 5.51], [1.677, 5.663, 1.391], [9.165, 4.258, 2.516], [6.651, 2.321, 0.264], [7.145, 7.342, 2.906], [4.324, 3.862, 2.55], [8.187, 3.43, 8.239], [4.513, 7.56, 0.796], [2.084, 5.549, 7.298], [1.625, 9.787, 1.964]], "O": [[7.084, 0.277, 8.08], [8.868, 6.279, 2.381], [4.889, 2.112, 7.152], [8.594, 0.713, 3.524], [8.973, 6.121, 7.798], [10.363, 7.381, 5.512], [10.256, 4.601, 4.28], [2.036, 9.406, 8.973], [6.602, 4.417, 9.072], [5.202, 2.83, 4.14], [8.136, 1.881, 10.012], [8.037, 3.966, 0.651], [7.599, 8.868, 4.452], [0.187, 4.828, 6.637], [5.809, 5.434, 3.46], [10.304, 7.995, 9.029], [7.836, 9.7, 9.867], [4.907, 6.218, 10.206], [5.212, 5.352, 6.098], [9.97, 3.966, 9.315], [1.138, 6.253, 9.055], [4.901, 8.244, 5.523], [7.19, 1.654, 5.629], [5.135, 8.127, 2.902], [2.144, 6.091, 5.07], [1.244, 0.4, 3.233], [3.24, 10.627, 5.425], [0.242, 2.076, 5.106], [2.449, 7.612, 0.503], [0.181, 9.026, 0.551], [3.513, 2.228, 1.348], [4.83, 9.596, 10.945], [2.542, 3.683, 6.138], [8.607, 8.923, 2.029], [5.271, 1.052, 10.266], [9.316, 1.812, 7.583], [3.434, 4.26, 8.535], [8.344, 8.886, 7.102], [3.681, 10.466, 2.357], [1.278, 9.077, 5.999], [10.938, 6.373, 0.219], [10.596, 10.497, 8.254], [6.371, 7.518, 8.024], [2.598, 8.442, 3.558], [8.227, 3.959, 6.186], [7.698, 3.285, 3.583], [2.044, 3.718, 3.205], [5.754, 10.92, 4.599], [4.844, 10.182, 7.736], [10.547, 0.903, 10.308], [1.576, 3.884, 0.355], [3.407, 7.086, 7.602], [10.496, 2.8, 1.811], [2.614, 1.874, 9.425], [6.072, 1.022, 1.774], [10.949, 9.026, 3.259], [5.288, 3.911, 0.515], [2.097, 0.142, 0.395], [0.492, 6.619, 2.758], [10.218, 10.655, 5.385], [8.384, 6.506, 10.29], [1.746, 0.829, 7.162], [7.671, 6.302, 5.161], [6.484, 6.942, 1.009], [3.595, 5.803, 2.18]], "Sn": [[6.694, 5.397, 10.887], [1.23, 0.203, 5.273], [4.304, 9.614, 4.013], [10.149, 7.652, 1.647], [5.791, 0.528, 6.534], [9.167, 9.912, 3.716], [9.496, 5.589, 5.913], [1.004, 3.956, 4.895], [10.247, 5.887, 9.413], [9.019, 0.352, 8.963], [6.68, 1.459, 3.628], [4.142, 0.363, 0.743], [8.187, 7.924, 8.896], [3.014, 2.391, 7.544], [1.142, 8.032, 10.103], [6.855, 7.921, 6.08], [0.979, 7.65, 4.434], [5.921, 10.365, 9.451], [6.527, 4.312, 4.994]]}}, "run_times": ["r²SCAN response to a field in our DFT code, 4 runs (99 to 102 atoms): 29 to 30 s each on one H100."]}